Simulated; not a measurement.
{"formula": "C5H16Cl2MgO9P2", "space_group": "P-1", "property": "surface energy and band edges", "of": {"face": "(0 0 1)", "termination": "H, with half a plane of H at 0.26 Å and H at 0.67 Å beneath it as cut"}, "method": {"name": "r²SCAN+rVV10 on a slab, with HSE06 for the band edges that are marked so", "program": "dft", "known_error": "In our tests on ten faces, ionisation energies were on average 0.4 eV off in HSE06 and 0.8 in r²SCAN, and up to 1.1 and 1.7 too low (MgO), and seven faces' affinities 0.3 and 0.4 eV off on average, and up to 0.9 and 1.2; the surface energy is untested."}, "notes": ["Layers, chains or molecules can stay where the learned potential left them, with forces under the limit, so the outer atoms' moves are unsure.", "The cut isn't flat, but goes round some atoms.", "The cut breaks no bond between nearest neighbours.", "The slab is bare and stoichiometric. A learned potential (PET-OMat) chose its cut and starting positions, from which r²SCAN+rVV10 relaxed it, with its middle held. A reconstruction may have been missed.", "The remaining notes are on the crystal's structure and ground state.", "The gap in r²SCAN+rVV10 is typically 20 to 30% too narrow, by our tests."], "values": {"surface_energy_J_per_m2": 0.082, "ionisation_energy_eV": 6.61, "electron_affinity_eV": 1.53, "ionisation_energy_hse06_eV": 7.24, "electron_affinity_hse06_eV": 0.98, "gap_at_face_eV": 5.08, "tensile_surface_stress_averaged_over_directions_N_per_m": 0.0, "outer_atoms_move_out_from_slab_middle_A": {"H": -0.11}}, "structure": {"cell": {"a": 7.269, "b": 8.285, "c": 11.646, "alpha": 95.21, "beta": 98.25, "gamma": 92.47}, "sites": [["Mg", "1a", 0, 0, 0], ["Mg", "1e", 0.5, 0.5, 0], ["H", "2i", 0.0104, 0.3074, 0.1547], ["H", "2i", 0.0615, 0.2503, 0.3615], ["H", "2i", 0.0812, 0.4606, 0.4077], ["H", "2i", 0.1549, 0.5931, 0.7699], ["H", "2i", 0.2527, 0.3712, 0.3318], ["H", "2i", 0.2379, 0.6767, 0.5035], ["H", "2i", 0.2923, 0.5547, 0.1697], ["H", "2i", 0.3168, 0.0171, 0.1463], ["H", "2i", 0.3271, 0.1741, 0.0881], ["H", "2i", 0.3311, 0.7814, 0.9293], ["H", "2i", 0.3627, 0.9658, 0.5396], ["H", "2i", 0.416, 0.6218, 0.6118], ["H", "2i", 0.4773, 0.8047, 0.0404], ["H", "2i", 0.4742, 0.6634, 0.1944], ["H", "2i", 0.473, 0.6931, 0.4811], ["H", "2i", 0.4641, 0.0888, 0.3486], ["C", "2i", 0.0072, 0.6008, 0.7757], ["C", "2i", 0.1044, 0.3693, 0.3385], ["C", "2i", 0.1136, 0.1814, 0.7405], ["C", "2i", 0.3969, 0.8786, 0.6032], ["C", "2i", 0.38, 0.7067, 0.5467], ["P", "2i", 0.0674, 0.3187, 0.8685], ["P", "2i", 0.2713, 0.0235, 0.7898], ["O", "2i", 0.0463, 0.7816, 0.0643], ["O", "2i", 0.0632, 0.5541, 0.1901], ["O", "2i", 0.1801, 0.9474, 0.8808], ["O", "2i", 0.2385, 0.1008, 0.1159], ["O", "2i", 0.2477, 0.3985, 0.9277], ["O", "2i", 0.2628, 0.8891, 0.684], ["O", "2i", 0.4251, 0.5546, 0.1638], ["O", "2i", 0.4479, 0.7397, 0.9639], ["O", "2i", 0.4639, 0.1029, 0.8224], ["Cl", "2i", 0.1043, 0.9126, 0.3306], ["Cl", "2i", 0.2156, 0.2935, 0.6385]], "relaxed_in": "r²SCAN+rVV10", "starting_structure": "a measured one from the Crystallography Open Database", "slab": {"atoms": 140, "thickness_A": 22.9, "surface_cell": {"a": 7.27, "b": 8.28, "gamma": 92.5}}}, "ground_state": {"method": "r²SCAN+rVV10", "program": "dft", "energy_above_hull_meV_per_atom": 137, "magnetic_order": "none"}, "run_times": {"this_property": ["The learned potential PET-OMat, first guess at the structure, which DFT may not use (70 atoms): 36 s on 4 vCPUs (AMD EPYC).", "The learned potential PET-OMat, screening and relaxations of candidate slabs, 4 runs: from 11 s (at most 128 atoms) to 12 min (at most 200 atoms, 7 faces) on 16 vCPUs, summing to 23 min.", "r²SCAN+rVV10 relaxation in a fixed cell, 4 runs (cell with vacuum): from 34 s (70 atoms, 6 k-points, 8 steps) to 2.9 min (140 atoms, 4 k-points, 14 steps) on 16 vCPUs (AMD EPYC), summing to 6.4 min.", "r²SCAN+rVV10 single point, 8 runs: from 11 s (70 atoms, 4 k-points, cell with vacuum) to 47 s (210 atoms, 4 k-points, cell with vacuum) on 16 vCPUs, summing to 3.5 min.", "r²SCAN+rVV10 single point with band energies, 4 runs: from 9 s (70 atoms, 12 k-points, bands at 1 k-point) to 2.0 min (210 atoms, 4 k-points, bands at 14 k-points, cell with vacuum) on 16 vCPUs (AMD EPYC), summing to 3.4 min.", "HSE06 single point with band energies (70 atoms, 12 k-points, bands at 2 k-points): 30 s on 32 vCPUs (Intel Xeon).", "HSE06 single point, 2 runs (4 k-points, cell with vacuum): 49 s (70 atoms) and 5.9 min (140 atoms) on 16 vCPUs (AMD EPYC).", "Together these used 12 vCPU-hours.", "These runs were for 2 cuts of its faces together."]}}